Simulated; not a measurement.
{"formula": "HfNbRu2", "space_group": "P4/mmm", "property": "Mössbauer parameters", "of": {"nucleus": "99Ru"}, "method": {"name": "r²SCAN", "program": "dft", "known_error": "In our tests its isomer shifts missed 11 measured ones by 0.06 mm/s on average, of a range of 1.9."}, "notes": ["The parameters are for atoms at rest. Velocities are for the γ ray of 89.4 keV. The coupling is eQVzz, for the excited level's tabulated quadrupole moment Q of +231 mb (Stone, IAEA, INDC(NDS)-0833, 2021).", "The hyperfine field rests on the calculated magnetic order, leaves out its orbital and dipolar parts, which can be as large, and isn't given as a value. In our tests on two oxides, with parallel spins, it was 0.9 and 2.9 times the measured one.", "The isomer shift is against Ru metal, from the density at the nucleus by a straight line that is fitted to the measured shifts of 11 sites. Four of those are complex ions, which we calculated in salts of our own choice. We haven't compared this nucleus's calculated couplings with measured ones.", "Spin–orbit coupling is left out, which can move the gradients at and beside Hf. In our tests it moved some heavy elements' by next to nothing, and Bi's in Bi₂Se₃ by over half.", "The gradients are those of the magnetic state, whose order, uneven filling of the orbitals or slight distortion can give a site a gradient or an asymmetry that the structure's symmetry forbids."], "caution": "The crystal's structure or ground state is in some doubt; see the notes after the results.", "values": {"sites": {"Ru": {"isomer_shift_mm_per_s": -0.04, "quadrupole_coupling_mm_per_s": 0.14, "Vzz_1e21_V_per_m2": 1.75, "asymmetry": 0.0, "Vzz_axis": "at right angles to c", "contact_hyperfine_field_T": null}}}, "structure": {"cell": {"a": 4.535, "c": 3.167}, "sites": [["Hf", "1a", 0, 0, 0], ["Nb", "1c", 0.5, 0.5, 0], ["Ru", "2e", 0, 0.5, 0.5]], "relaxed_in": "r²SCAN", "starting_structure": "a calculated one from the Alexandria database"}, "ground_state": {"method": "r²SCAN", "program": "dft", "energy_above_hull_meV_per_atom": 66, "magnetic_order": "ferromagnetic", "kind_of_order_is_decided_in_this_method": false}, "notes_on_the_results": {"notes": ["At Ru the calculation gives a contact hyperfine field of −1.8 T, counted as positive along the crystal's net spin moment.", "By Löwdin's projections, Ru's d orbitals hold 7.36 electrons, and dxy + dx²−y² − (dxz + dyz)/2 − dz² is −0.07, with z along the axis of Vzz. These counts move charge from anions to cations, so they compare only between sites with like neighbours, and to about 0.03 electron. A positive imbalance makes Vzz more positive, but uneven p orbitals, which aren't counted, often outweigh it.", "The remaining notes are on the crystal's structure and ground state.", "The magnetic order is undecided, since the lowest states are too close to rank with confidence. DFT often gives a metal weak moments that the real one lacks, so this one's may not be real."]}, "run_times": {"this_property": ["r²SCAN single point with electric field gradients, 2 runs (4 atoms, spin-polarised): 54 s (5,832 k-points) and 94 s (15,876 k-points) on 16 vCPUs (Intel Xeon).", "r²SCAN single point (4 atoms, 3,328 k-points, spin-polarised): 2.2 min on 4 vCPUs (Intel Xeon).", "Together these used 48 vCPU-minutes."]}}